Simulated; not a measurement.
{"formula": "CdHfTeO6", "space_group": "P-31c", "property": "refractive index and optical absorption", "method": {"name": "r²SCAN by independent particles, moved to HSE06's gap, without excitons, local fields, phonons or spin–orbit coupling", "program": "dft", "known_error": "In our tests on 54 crystals with direct gaps over 1.2 eV, it missed the refractive index measured below the gap by 3% on average, while Abbe numbers were about a quarter too high, and absorption near the edge was often only half the measured."}, "notes": ["If p, d or f levels of Te form a band edge, spin–orbit coupling mixes them, which can brighten a weak or forbidden transition, though not one that parity forbids, and can shrink the spread between polarisations.", "The onsets share the error of HSE06's gap. In our tests on 31 oxides and halides of Zn, Cd, Ga, In, Ge, Sn or Sb, HSE06's gap was nearly always narrower than the measured one, by 0.55 eV on average.", "The remaining notes are on the crystal's structure and ground state.", "The gap in r²SCAN is typically 20 to 30% too narrow, by our tests."], "structure": {"cell": {"a": 5.35, "c": 9.468}, "sites": [["Cd", "2b", 0, 0, 0], ["Hf", "2c", "1/3", "2/3", 0.25], ["Te", "2d", "2/3", "1/3", 0.25], ["O", "12i", 0.0221, 0.3765, 0.6377]], "relaxed_in": "r²SCAN", "starting_structure": "a calculated one from the Alexandria database"}, "values": {"refractive_index_at_long_wavelengths": 1.94, "electronic_permittivity": 3.76, "refractive_index_at_589_nm": 1.97, "refractive_index_at_589_nm_by_polarisation": {"across c": 2.01, "along c": 1.9}, "birefringence_at_long_wavelengths": 0.105, "birefringence_at_589_nm": 0.111, "abbe_number": 38, "onset_of_direct_absorption_at_1_per_μm_eV": 4.44, "onset_above_band_gap_eV": 0.5, "onset_of_direct_absorption_at_10_per_μm_eV": 5.25, "direct_absorption_at_589_nm_per_μm": 0, "efficiency_of_an_ideal_solar_cell_0.5_μm_thick_by_direct_absorption_percent": 0.0}, "ground_state": {"method": "r²SCAN", "program": "dft", "energy_above_hull_meV_per_atom": 45, "magnetic_order": "none"}, "notes_on_the_results": {"notes": ["Every transition is moved up by 1.13 eV, which makes the least direct gap 4.22 eV, as in HSE06. The band gap in HSE06 is 3.94 eV, and without phonons nothing is absorbed between the two.", "The transition across r²SCAN's least direct gap, at Γ, is weak: its Kane energy 2|p|²/m is 0.02 eV, as a mean over polarisations (0.03 across c and 0.00 along c). That is summed over the 2 transitions within about 0.03 eV of the lowest. The first transition at that point whose mean Kane energy is 1 eV or more lies 0.12 eV higher.", "Some polarisation reaches 1 per μm at 4.35 eV, and at 4.91 eV all of them do, a spread of 0.55 eV. By axis, it is first reached at 4.91 eV across c and 4.35 eV along c.", "Up to 11 eV, the mean ε₂, smoothed by 0.1 eV, has peaks of 2.6 at 6.0 eV, 4.0 at 8.4 eV and 4.9 at 10.7 eV.", "The remaining notes are on the crystal's structure and ground state.", "The crystal lies 45 meV per atom above another structure of this formula, one from our own calculations in space group P321."]}, "run_times": {"this_property": ["HSE06 single point with band energies (18 atoms, 48 k-points, bands at 2 k-points): 27 s on 16 vCPUs (Intel Xeon).", "r²SCAN single point with independent-particle optics (18 atoms, 75 k-points, 160 bands, k·p interpolation between the k-points): 2.1 min on 4 vCPUs (Intel Xeon).", "r²SCAN single point with independent-particle optics (18 atoms, 75 k-points, 1 k-point for the optics, 38 empty bands): 29 s on 4 vCPUs (Intel Xeon).", "Together these used 17 vCPU-minutes."]}}